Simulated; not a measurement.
{"formula": "PbIn2Br2Cl2", "space_group": "C2/m", "property": "spin–orbit splittings at the band edges", "method": {"name": "r²SCAN with spin–orbit coupling", "program": "dft", "known_error": "In our tests on 11 semiconductors with no atom heavier than tellurium, r²SCAN's split-off energies were typically 5% under the measured ones (in Carrier and Wei, arXiv:cond-mat/0403409), while its gaps are usually too narrow, and its spin splittings have had only one test against measurement (Sakano et al., arXiv:1205.3005)."}, "notes": ["The bands, and so the gap, were made self-consistent with spin–orbit coupling, with no atom moved.", "The crystal has an inversion, which with time reversal keeps every level twofold, so no band's spins are split.", "Coordinates of k are in the reciprocal axes of the conventional cell.", "The remaining notes are on the crystal's structure and ground state.", "Without spin–orbit coupling, the gap in r²SCAN+rVV10 of a compound of Pb, Bi or Po can be far wider than the real one, as it is in PbTe and Bi₂Te₃.", "With spin–orbit coupling a gap in r²SCAN+rVV10 is usually too narrow, so it needn't be nearer the real one than the gap without."], "values": {"r²SCAN_gap_without_the_coupling_eV": 1.93, "r²SCAN_gap_with_the_coupling_eV": 1.73, "valence_top_at": "zone-boundary point k = (0, 0, 0.5)", "conduction_bottom_at": "Γ", "valence_spin_splitting_meV": 0, "valence_spin_splitting_coefficient_α_eV_Å": 0, "conduction_spin_splitting_meV": 0, "conduction_spin_splitting_coefficient_α_eV_Å": 0}, "structure": {"cell": {"a": 15.28, "b": 4.269, "c": 7.679, "beta": 113.57}, "sites": [["Pb", "2a", 0, 0, 0], ["In", "4i", 0.1334, 0, 0.5823], ["Br", "4i", 0.2108, 0, 0.2435], ["Cl", "4i", 0.4812, 0, 0.2371]], "relaxed_in": "r²SCAN+rVV10", "starting_structure": "a calculated one from the Alexandria database"}, "ground_state": {"method": "r²SCAN+rVV10", "program": "dft", "energy_above_hull_meV_per_atom": 68, "magnetic_order": "none"}, "notes_on_the_results": {"notes": ["Without the coupling, neither edge is a threefold level that lies clear of the other bands, so no split-off energy is given."]}, "run_times": {"this_property": ["r²SCAN single point, 2 runs (7 atoms): 6 s (48 k-points) and 18 s (200 k-points) on 4 vCPUs.", "r²SCAN single point with band energies, 3 runs (7 atoms, 48 k-points): from 9 s (bands at 22 k-points) to 23 s (bands at 92 k-points) on 4 vCPUs, summing to 44 s.", "r²SCAN+SOC single point with band energies (7 atoms, 48 k-points, with a search for the band edges over many further k-points): 10 s on 16 vCPUs (AMD EPYC).", "Together these used 7.2 vCPU-minutes."]}}